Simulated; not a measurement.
{"material": "amorphous Al₀.₈Zn₀.₂O₁.₄ on GaN", "family": "amorphous insulators on GaN and silicon carbide", "design": {"channel": "GaN", "host": "Al", "guest": "Zn", "share": 0.2, "nitrogen": 0}, "what": "band alignment of amorphous Al₀.₈Zn₀.₂O₁.₄ on GaN(0001)", "method": "The line-up is the mean of 10 stacks in r²SCAN, and the insulator's edges are the median of 6 vibrating cells in dielectric-dependent PBE0. All were quenched with the learned potential PET-MAD. The channel's edges are HSE06's, with spin–orbit coupling. The code is our DFT code, but for the channel's lattice and spin–orbit shift and the permittivity, which are VASP's. The interfaces are abrupt, with no interlayer. A stack has a gap if r²SCAN gives it over 0.3 eV at its one k-point. The others are averaged in, and the barriers are unsound if they are the majority. VASP is version 6.6.1, in our patched build r9 for the channel, and our patched build r10 for the permittivity. Stacks and cells of the glass are tested by their structures, with limits of our own, and those that fail are left out of the means. A stack fails if no chain of bonds leads through its insulator, if it holds a molecule of N₂, or if it partly crystallised. A cell of the glass fails for either of the last two reasons, and also counts as partly crystallised if neighbouring cations' bond-order vectors q₆ overlap by over 0.5 on average. One with a bond between two anions is also run in r²SCAN on 2×2×2 k-points, and fails unless it has a gap of at least 0.5 eV there. Any that fail several tests are counted under only one. The method's own check against measurements was made without these tests. PET-MAD gives forces in two ways, as the gradient of its energy and by a quicker direct prediction, which needn't agree with it. The glass alone was quenched with the gradient. The stacks, and the glasses in the method's own check against measurements, were quenched with the direct forces. On average, the middles of the stacks' films are 98% as dense as the glass. The optical permittivity is from r²SCAN in VASP.", "check_against_measurements": {"summary": "Barriers for holes were compared with 18 photoemission values from three groups, mostly of simple oxides on GaN. A change of insulator within one group's values was 0.63 eV off, against 1.03 eV for predicting no change, but among the metal oxides alone it was hardly better than predicting no change. Barriers for electrons failed the same check (1.6 eV off, no better than no change), and oxynitrides, the interface's own dipole and the other properties are unchecked.", "properties": {"barrier for holes": {"bar": "missed, with an error in a change of 0.63 eV, where 0.5 was allowed and predicting no change gives 1.03", "least_change_taken_as_resolved": "0.65 eV"}}, "failed": {"barrier for electrons": "an error in a change of 1.63 eV, against a bar of 0.50 and 1.60 for predicting no change"}}, "known_limit": "Against 12 measured cases on GaN and SiC, ten of this method's conduction edges were within about 0.8 eV, as often high as low. MgO's was about 3 eV too low, and that of an oxide of Al and Ti 1.5 eV too high. So a change in the barrier for electrons between insulators was no better than predicting none.", "caveats": ["By our own rule, a cell is partly crystallised if its cations' strongest Bragg peak is over half a perfect crystal's. Glassy ones have 0.15 to 0.4 of it, and some lie between.", "The hybrid's gaps of these glasses can miss those of real films by about 2 eV either way. Silica's is 9.9 eV against a measured 8.9 (Afanas'ev and Stesmans, 2000), and MgO's barriers on GaN are 2.3 eV for holes and 0.1 for electrons, against a measured 1.2 and 2.8 (Supardan and colleagues, 2019)."], "against_photoemission": "This very pair wasn't compared. In the check's Al₂O₃ on GaN, the insulator's conduction edge over the channel's valence edge is 0.13 eV above the median of 3 series of measurements (whose values span 0.8 eV), and the barrier for holes is within 0.1 eV of the median of 2 series of measurements (whose values span 0.8 eV). This design may miss by another amount.", "percent_of_stacks_with_a_gap": 100.0, "channel_gap_ev": 3.154, "values": {"electron_barrier_ev": 1.982, "hole_barrier_ev": 1.258, "insulator_gap_ev": 6.394, "density_g_cm3": 3.286, "optical_permittivity": 2.785}, "standard_errors_of_sampling": {"electron_barrier_ev": 0.168, "hole_barrier_ev": 0.17, "insulator_gap_ev": 0.034, "density_g_cm3": 0.033, "optical_permittivity": 0.015}, "tests_of_the_structures": {"stacks": {"calculated": 10, "passed": 10}, "cells_of_the_glass": {"calculated": 6, "passed": 6}}, "definitions": "The barrier for holes is the channel's valence edge less the insulator's, and that for electrons is the insulator's conduction edge less the channel's. By our own rule, the glass's valence edge passes over one filled level for every 20 anions, which in oxides usually puts it 0.2 to 0.7 eV under the highest, and with nitrogen can put it further. Its conduction edge passes over up to as many empty levels that are spread over fewer than ten atoms.", "run_times": ["r²SCAN and HSE06 on the channel's crystal in our DFT code (4 atoms): 11 s on 16 vCPUs (Intel Xeon).", "melt and quench of the insulator on the channel with PET-MAD, 10 runs (309 atoms): 706 to 2,311 s each on 16 vCPUs (AMD EPYC, Intel Xeon).", "r²SCAN relaxation of the stack in our DFT code, 10 runs (399 atoms): 346 to 827 s each on 16 vCPUs (AMD EPYC, Intel Xeon).", "melt, quench and vibrations of the glass with PET-MAD, on its energy's gradient, 6 runs (132 atoms): 2,473 to 5,121 s each on 4 vCPUs (AMD EPYC, Intel Xeon).", "r²SCAN relaxation of the glass in our DFT code, 6 runs (132 atoms): 145 to 935 s each on 16 vCPUs (AMD EPYC, Intel Xeon).", "levels of the glass in our DFT code, once with HSE06 and twice with dielectric-dependent PBE0, 6 runs (132 atoms): 199 to 347 s each on 16 vCPUs (AMD EPYC, Intel Xeon)."]}